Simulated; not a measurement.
{"material": "amorphous Hf₂₈La₂₈Al₂₄Ta₂₀ oxide", "family": "amorphous high-κ oxides", "design": {"base": "Hf", "second": "Al", "second_percent": 24, "third": "La", "third_percent": 28, "fourth": "Ta", "fourth_percent": 20, "nitrogen": 0}, "nominal_atomic_percent": {"Al": 8.45, "Hf": 9.86, "La": 9.86, "O": 64.79, "Ta": 7.04}, "method": "One cell of this glass, which learned potentials quenched from the melt and DFT then relaxed. One cell's values scatter about the glass's. Springs kept the hot anions from pairing. So fast a quench leaves more disorder than a real glass has, and the composition may really crystallise or unmix. VASP then calculated the cells in r²SCAN+rVV10 at one k-point, without spin. A cell counts as relaxed if no force is over 0.15 eV/Å. A learned potential proposes how the ions follow a strain or a field, and directions in which it slides are pinned. That can leave one cell's modulus a fifth too high. The moduli are Voigt's averages, an upper bound. Neighbours are counted within 1.32 times the cation's usual distance to its three nearest anions, and their means are over the cations. The mean bond length averages each kind of bond's median. The formation energy is from the elements' crystals and molecules, whose runs had their own cutoff and k-meshes, with no correction. The electrons' responses are plain r²SCAN's. The spectrum is of independent electrons on a finer mesh, with the empty bands raised by HSE06's shift. Tauc's line is fitted where α is 30,000 to 200,000 per cm, and no gap is given where it ends well below the cells' lowest transitions. The index is at 633 nm, from ε∞ in a finite field, with that spectrum's dispersion.", "check_against_measurements": {"summary": "Against measurements on dense films and bulk glasses of oxides and oxynitrides, this method's mean error, and its root-mean-square error in a change, were: density 1% low and 5% (45 cases); Young's modulus 18% low and 21% (29 cases); index 1% high and 3% (34 cases); dielectric constant κ 3% low and 37% (76 cases); Tauc gap 13% low and 23% (31 cases, and 1 with no value). Over amorphous materials of all sorts, they were 1% high and 2% for 50 bond lengths, and 1% high and 13% for 53 coordination numbers. No formation energy or thermal conductivity was compared.", "properties": {"density": {"bar": "met", "least_change_taken_as_resolved": "12%"}, "Young's modulus": {"bar": "missed, with an error in a change of 21% (23% among films), against a bar of 11% and 64% for predicting no change", "least_change_taken_as_resolved": "26%"}, "refractive index": {"bar": "missed, with an error in a change of 4.1% among films, against a bar of 3.5% and 19% for predicting no change", "least_change_taken_as_resolved": "7%"}, "dielectric constant κ": {"bar": "missed, with an error in a change of 37% (45% among films), against a bar of 15% and 90% for predicting no change", "least_change_taken_as_resolved": "57%"}, "Tauc gap": {"bar": "missed, with an error in a change of 23%, against a bar of 9% and 39% for predicting no change", "least_change_taken_as_resolved": "26%"}, "mean bond length": {"bar": "missed, with an error in a change of 2.7% among films, against a bar of 2% and 22% for predicting no change", "least_change_taken_as_resolved": "4%"}, "mean coordination number": {"bar": "missed, with an error in a change of 13% (15% among films), against a bar of 10% and 69% for predicting no change", "least_change_taken_as_resolved": "17%"}}}, "atoms_in_the_cell": {"Al": 9, "Hf": 10, "La": 10, "O": 66, "Ta": 7}, "density_g_per_cm3": 6.696, "youngs_modulus_gpa": 95.051, "mean_coordination": 5.889, "mean_bond_length_angstrom": 2.148, "formation_energy_ev_per_atom": -3.471, "bulk_modulus_gpa": 90.269, "shear_modulus_gpa": 35.882, "failures": [], "structure_from_the_learned_potential": {"cubic_cell_side_angstrom": 11.286, "positions_angstrom": {"Al": [[0.499, 4.535, 4.877], [6.949, 1.736, 3.407], [3.712, 1.571, 9.211], [1.325, 5.94, 2.809], [3.502, 10.497, 6.976], [4.068, 1.126, 4.452], [6.884, 1.485, 0.409], [4.69, 4.784, 9.186], [4.565, 7.31, 10.41]], "Hf": [[5.718, 10.673, 9.692], [7.472, 5.785, 7.112], [2.446, 2.744, 6.772], [0.161, 9.534, 1.898], [9.908, 7.106, 3.958], [0.417, 2.014, 9.935], [0.384, 6.757, 0.122], [1.828, 9.991, 10.408], [5.844, 9.978, 4.369], [9.131, 9.992, 5.142]], "La": [[5.554, 4.505, 1.096], [6.005, 2.337, 6.928], [3.813, 0.675, 1.269], [9.726, 3.824, 1.537], [7.99, 6.746, 10.457], [8.161, 10.091, 1.494], [9.788, 9.779, 8.914], [11.147, 5.016, 7.984], [9.576, 1.998, 5.822], [2.067, 8.025, 5.229]], "O": [[0.545, 4.312, 3.116], [10.064, 3.214, 9.73], [5.805, 9.014, 2.555], [4.443, 11.022, 5.481], [10.115, 8.342, 5.539], [5.96, 6.053, 3.225], [1.873, 10.428, 6.027], [6.216, 11.101, 0.313], [0.93, 8.948, 8.821], [8.804, 8.769, 10.868], [8.262, 2.54, 7.707], [8.196, 7.731, 8.1], [7.675, 10.593, 3.79], [8.697, 5.826, 2.746], [5.375, 0.742, 3.307], [9.461, 10.939, 6.831], [2.916, 6.663, 3.263], [3.04, 0.807, 7.734], [6.374, 4.271, 8.501], [10.519, 0.088, 4.393], [0.305, 0.074, 9.797], [1.183, 9.657, 3.645], [6.424, 3.475, 3.136], [1.266, 6.759, 7.098], [4.44, 8.408, 4.542], [2.597, 0.777, 3.55], [2.48, 2.078, 10.506], [1.888, 10.515, 1.063], [6.805, 4.401, 5.78], [8.783, 5.214, 8.586], [5.912, 6.994, 7.186], [7.831, 1.49, 1.886], [0.487, 3.023, 0.433], [5.766, 8.485, 9.728], [0.99, 1.745, 5.63], [3.847, 3.3, 8.301], [5.384, 2.316, 0.537], [4.033, 2.474, 5.499], [0.208, 7.24, 2.195], [8.902, 3.496, 3.841], [0.987, 2.902, 8.281], [1.743, 5.504, 1.051], [3.007, 8.305, 10.304], [7.085, 9.276, 5.883], [5.099, 10.082, 7.757], [9.62, 8.852, 3.04], [7.927, 1.678, 10.317], [4.524, 7.151, 0.998], [7.763, 4.205, 11.217], [7.337, 1.596, 5.118], [1.089, 6.196, 9.645], [10.257, 10.912, 1.358], [3.737, 4.368, 10.729], [8.418, 6.238, 5.278], [3.129, 8.692, 7.283], [3.223, 3.085, 1.875], [1.872, 4.397, 5.937], [5.461, 1.281, 9.068], [3.787, 6.336, 8.899], [0.451, 6.321, 4.496], [0.343, 8.741, 0.014], [7.441, 10.209, 8.731], [5.722, 5.891, 10.404], [10.476, 4.15, 5.963], [10.029, 5.776, 0.11], [3.641, 11.077, 10.201]], "Ta": [[4.725, 7.395, 2.863], [6.553, 8.723, 7.684], [8.178, 3.337, 9.44], [2.316, 3.733, 0.48], [7.563, 4.796, 4.034], [2.23, 7.519, 8.505], [1.139, 0.1, 4.635]]}}, "structure_relaxed_by_dft": {"cubic_cell_side_angstrom": 11.249, "positions_angstrom": {"Al": [[0.451, 4.551, 4.91], [6.972, 1.667, 3.41], [3.685, 1.548, 9.198], [1.319, 5.902, 2.826], [3.491, 10.466, 6.928], [4.053, 1.16, 4.428], [6.836, 1.493, 0.402], [4.671, 4.724, 9.204], [4.559, 7.279, 10.368]], "Hf": [[5.703, 10.63, 9.668], [7.628, 5.878, 6.989], [2.418, 2.728, 6.778], [0.154, 9.533, 1.847], [9.887, 7.112, 3.863], [0.385, 1.98, 9.96], [0.386, 6.73, 0.138], [1.825, 9.949, 10.344], [5.833, 9.998, 4.32], [9.097, 9.988, 5.088]], "La": [[5.513, 4.477, 1.13], [5.971, 2.329, 6.924], [3.789, 0.664, 1.262], [9.664, 3.755, 1.501], [7.949, 6.712, 10.41], [8.136, 10.1, 1.457], [9.801, 9.728, 8.854], [11.133, 4.947, 8.042], [9.54, 2.015, 5.824], [2.002, 8.038, 5.184]], "O": [[0.55, 4.278, 3.154], [10.012, 3.181, 9.786], [5.909, 8.928, 2.566], [4.447, 11.036, 5.473], [10.133, 8.357, 5.443], [5.935, 5.999, 3.249], [1.861, 10.416, 5.989], [6.148, 11.065, 0.341], [0.956, 8.914, 8.762], [8.761, 8.739, 10.829], [8.254, 2.478, 7.71], [8.263, 7.747, 8.012], [7.651, 10.685, 3.738], [8.695, 5.758, 2.706], [5.35, 0.738, 3.28], [9.449, 10.892, 6.79], [2.91, 6.631, 3.262], [3.01, 0.787, 7.717], [6.331, 4.075, 8.661], [10.453, 0.141, 4.344], [0.305, 0.046, 9.749], [1.147, 9.652, 3.613], [6.401, 3.422, 3.155], [1.225, 6.737, 7.075], [4.354, 8.492, 4.452], [2.584, 0.788, 3.531], [2.472, 2.052, 10.512], [1.893, 10.461, 1.047], [6.913, 4.387, 5.813], [8.734, 5.182, 8.557], [5.986, 6.946, 7.165], [7.815, 1.51, 1.851], [0.49, 2.951, 0.513], [5.776, 8.435, 9.671], [0.956, 1.759, 5.626], [3.811, 3.268, 8.303], [5.333, 2.316, 0.484], [3.991, 2.499, 5.487], [0.208, 7.232, 2.198], [8.874, 3.425, 3.814], [0.968, 2.854, 8.303], [1.717, 5.476, 1.081], [3.022, 8.272, 10.245], [7.055, 9.279, 5.826], [5.082, 10.033, 7.722], [9.563, 8.863, 2.962], [7.868, 1.611, 10.268], [4.516, 7.159, 0.997], [7.717, 4.149, 11.245], [7.289, 1.583, 5.142], [1.126, 6.188, 9.63], [10.243, 10.936, 1.29], [3.686, 4.375, 10.721], [8.374, 6.332, 5.155], [3.133, 8.651, 7.206], [3.257, 3.095, 1.929], [1.788, 4.394, 6.016], [5.428, 1.245, 9.021], [3.806, 6.292, 8.846], [0.437, 6.313, 4.477], [0.337, 8.709, 11.228], [7.429, 10.18, 8.687], [5.703, 5.862, 10.397], [10.351, 4.237, 5.984], [9.993, 5.764, 0.064], [3.632, 11.022, 10.158]], "Ta": [[4.719, 7.373, 2.865], [6.549, 8.719, 7.65], [8.09, 3.299, 9.425], [2.301, 3.701, 0.536], [7.545, 4.752, 4.007], [2.251, 7.47, 8.446], [1.115, 0.128, 4.599]]}}, "run_times": ["melt and quench on the learned potential PET-MAD-S 1.6 (with VASP's single points, to correct its pressure), 6 runs (102 to 103 atoms): 7,547 to 12,021 s each on 4 vCPUs (AMD EPYC).", "r²SCAN+rVV10 relaxation in VASP, 6 runs (102 to 103 atoms): 660 to 2,427 s each on 16 vCPUs (AMD EPYC).", "r²SCAN response to a field in VASP, 4 runs (102 to 103 atoms): 1,476 to 4,335 s each on 16 vCPUs (AMD EPYC, Intel Xeon).", "r²SCAN+rVV10 force constants in VASP, 4 runs (102 to 103 atoms): 799 to 3,025 s each on 16 vCPUs (AMD EPYC, Intel Xeon).", "r²SCAN+rVV10 elastic constants in VASP, 6 runs (102 to 103 atoms): 898 to 3,458 s each on 16 vCPUs (AMD EPYC, Intel Xeon).", "HSE06 levels in VASP, 4 runs (102 to 103 atoms): 281 to 578 s each on 16 vCPUs (AMD EPYC).", "r²SCAN optical spectrum in VASP, 4 runs (102 to 103 atoms): 704 to 1,232 s each on 16 vCPUs (AMD EPYC, Intel Xeon)."]}